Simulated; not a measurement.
{"material": "amorphous P₀.₆Zr₀.₄O₂.₃ on monolayer WS₂", "family": "amorphous insulators on monolayer channels", "design": {"channel": "WS2", "host": "P", "guest": "Zr", "share": 0.4, "nitrogen": 0}, "what": "one cell of amorphous P₀.₆Zr₀.₄O₂.₃", "formula": "Zr12O69P18", "method": "Quenched from the melt with the learned potential PET-MAD, which also gave the vibrations, and relaxed with its cell in r²SCAN (our DFT code). The gap with vibrations is from one snapshot, so its difference from the gap at rest is noisy. A gap is at Γ. It passes over one filled level for every 20 anions, and up to as many empty ones that are spread over fewer than ten atoms. The optical permittivity is from r²SCAN in VASP.", "check_against_measurements": {"summary": "This method failed its check, against 20 barriers for holes by photoemission on MoS₂ and WS₂ of one or more layers. A change of insulator was 1.31 eV off (root mean square), where 0.5 was allowed and predicting no change gives 1.28. The values were 1.0 eV off, and the worst, one each of TiO₂ and ZnO, 2.5 eV. Three changes of channel on silica were 0.95 eV off, against 0.57. Six conduction edges by internal photoemission were from 0.4 eV too low to 1.4 eV too high. These figures are from before hydrogen was tethered to the anions in the melt. The channel's gap, which the barrier for electrons subtracts, is unchecked, as are the density, the permittivity and the bonds.", "properties": {}}, "caveats": ["By our own rule, a cell is partly crystallised if its cations' strongest Bragg peak is over half a perfect crystal's. Glassy ones have 0.15 to 0.4 of it, and some lie between.", "The hybrid's gaps of these glasses can miss those of real films by about 2 eV either way. Silica's is 9.9 eV against a measured 8.9 (Afanas'ev and Stesmans, 2000)."], "quench_ps": 14.4, "partly_crystallised": false, "density_g_cm3": 3.046, "optical_permittivity_zz": 2.702, "gap_ev": {"r2scan": 4.445, "hse06": 5.647, "dielectric_dependent_pbe0": 7.663, "dielectric_dependent_pbe0_with_vibrations": 7.268}, "cations": {"P": {"anions_around": 4.0, "median_bond_angstrom": 1.526}, "Zr": {"anions_around": 6.167, "median_bond_angstrom": 2.116}}, "largest_force_left_ev_angstrom": 0.053, "structure_from_learned_potential": {"lattice_angstrom": [[11.418, 0.0, 0.0], [0.0, 11.418, 0.0], [0.0, 0.0, 11.418]], "sites_fractional": [["O", 0.8714, 0.1504, 0.8023], ["Zr", 0.0401, 0.0178, 0.1249], ["O", 0.3163, 0.658, 0.9503], ["O", 0.6935, 0.4668, 0.0086], ["Zr", 0.7948, 0.42, 0.1547], ["O", 0.4105, 0.1237, 0.3666], ["O", 0.1718, 0.7229, 0.4107], ["Zr", 0.4764, 0.9728, 0.2988], ["O", 0.3724, 0.5066, 0.6383], ["O", 0.6442, 0.1249, 0.4705], ["P", 0.6564, 0.2598, 0.5006], ["O", 0.0548, 0.8757, 0.5894], ["O", 0.3371, 0.3162, 0.5363], ["O", 0.9977, 0.2485, 0.4396], ["O", 0.2803, 0.6579, 0.1727], ["P", 0.9875, 0.803, 0.2443], ["P", 0.9577, 0.1811, 0.8985], ["P", 0.9063, 0.3536, 0.437], ["O", 0.1953, 0.2636, 0.3396], ["P", 0.3043, 0.332, 0.0724], ["O", 0.5568, 0.9299, 0.4763], ["O", 0.2114, 0.0629, 0.1255], ["O", 0.039, 0.282, 0.8759], ["P", 0.3289, 0.0793, 0.0635], ["O", 0.1236, 0.6048, 0.0281], ["O", 0.4303, 0.0709, 0.146], ["O", 0.1703, 0.8508, 0.7921], ["O", 0.0268, 0.1462, 0.249], ["O", 0.6756, 0.8511, 0.0573], ["O", 0.3495, 0.4191, 0.983], ["O", 0.8948, 0.4005, 0.3143], ["O", 0.3986, 0.6929, 0.518], ["P", 0.2261, 0.6859, 0.0546], ["O", 0.9429, 0.8631, 0.1236], ["O", 0.645, 0.9987, 0.2665], ["O", 0.1686, 0.4545, 0.5668], ["O", 0.1313, 0.6825, 0.664], ["O", 0.8388, 0.0569, 0.1287], ["O", 0.9342, 0.4564, 0.0719], ["O", 0.1295, 0.0739, 0.4294], ["Zr", 0.0686, 0.4472, 0.9674], ["P", 0.0939, 0.1813, 0.3613], ["P", 0.1502, 0.8189, 0.6634], ["O", 0.3916, 0.6858, 0.7441], ["O", 0.4675, 0.0873, 0.5986], ["O", 0.9341, 0.4334, 0.5369], ["Zr", 0.3325, 0.8429, 0.8745], ["O", 0.5095, 0.1356, 0.8054], ["P", 0.451, 0.6428, 0.6267], ["Zr", 0.1772, 0.8936, 0.4402], ["O", 0.8776, 0.2309, 0.0059], ["O", 0.6937, 0.1152, 0.9714], ["O", 0.9519, 0.5038, 0.8318], ["O", 0.4794, 0.8449, 0.1622], ["O", 0.8432, 0.69, 0.9023], ["O", 0.682, 0.5266, 0.238], ["O", 0.0085, 0.6774, 0.237], ["Zr", 0.3816, 0.285, 0.3638], ["P", 0.7746, 0.1576, 0.0666], ["O", 0.1726, 0.3474, 0.0833], ["O", 0.4953, 0.8003, 0.946], ["O", 0.7354, 0.5252, 0.7975], ["P", 0.6549, 0.4524, 0.8822], ["O", 0.7277, 0.2493, 0.1515], ["O", 0.2965, 0.134, 0.7326], ["O", 0.4173, 0.9438, 0.7548], ["O", 0.093, 0.893, 0.263], ["P", 0.5851, 0.0291, 0.5557], ["O", 0.5744, 0.6612, 0.0997], ["O", 0.7846, 0.286, 0.4561], ["O", 0.6769, 0.3246, 0.8509], ["O", 0.8906, 0.8494, 0.3279], ["O", 0.6574, 0.2698, 0.632], ["O", 0.6673, 0.0222, 0.6604], ["Zr", 0.681, 0.1625, 0.7876], ["O", 0.8903, 0.6311, 0.684], ["P", 0.609, 0.6384, 0.2353], ["O", 0.1784, 0.4871, 0.81], ["Zr", 0.7606, 0.8939, 0.2089], ["O", 0.2614, 0.8548, 0.5953], ["O", 0.3256, 0.4923, 0.416], ["O", 0.3284, 0.209, 0.012], ["O", 0.684, 0.7418, 0.2718], ["O", 0.2097, 0.8162, 0.0303], ["Zr", 0.3245, 0.6812, 0.3506], ["P", 0.4107, 0.0769, 0.7309], ["Zr", 0.0465, 0.5337, 0.6723], ["P", 0.8518, 0.6027, 0.8099], ["O", 0.5755, 0.6169, 0.633], ["P", 0.2969, 0.443, 0.5379], ["O", 0.3709, 0.3369, 0.1875], ["O", 0.4985, 0.6254, 0.3037], ["O", 0.3365, 0.001, 0.9582], ["O", 0.5651, 0.3225, 0.4292], ["O", 0.339, 0.8664, 0.3553], ["P", 0.5544, 0.7961, 0.0631], ["O", 0.5299, 0.4882, 0.8559], ["Zr", 0.3502, 0.5245, 0.8372], ["O", 0.0184, 0.0748, 0.9539]]}, "structure_after_r2scan": {"lattice_angstrom": [[11.226, 0.006, -0.324], [0.006, 11.757, 0.178], [-0.324, 0.178, 11.395]], "sites_fractional": [["O", 0.8429, 0.1656, 0.8087], ["Zr", 0.0339, 0.0362, 0.1244], ["O", 0.3246, 0.6569, 0.9484], ["O", 0.7057, 0.4667, 0.0058], ["Zr", 0.7987, 0.4178, 0.1601], ["O", 0.4179, 0.1256, 0.3616], ["O", 0.176, 0.7195, 0.3911], ["Zr", 0.4754, 0.9729, 0.3077], ["O", 0.3862, 0.5149, 0.6396], ["O", 0.6398, 0.1192, 0.4892], ["P", 0.6602, 0.2496, 0.5111], ["O", 0.0451, 0.8608, 0.5708], ["O", 0.3556, 0.3321, 0.5335], ["O", 0.0065, 0.2299, 0.4494], ["O", 0.2968, 0.6558, 0.1702], ["P", 0.0046, 0.812, 0.2159], ["P", 0.9363, 0.196, 0.9027], ["P", 0.9123, 0.3304, 0.4502], ["O", 0.2, 0.2587, 0.3492], ["P", 0.3197, 0.3269, 0.0636], ["O", 0.5471, 0.932, 0.4951], ["O", 0.2069, 0.0813, 0.1188], ["O", 0.0116, 0.2979, 0.8765], ["P", 0.3249, 0.0803, 0.0583], ["O", 0.1354, 0.5977, 0.0242], ["O", 0.4289, 0.0582, 0.1442], ["O", 0.1617, 0.8373, 0.7806], ["O", 0.0259, 0.1556, 0.249], ["O", 0.6755, 0.8653, 0.0746], ["O", 0.372, 0.4126, 0.979], ["O", 0.8901, 0.3812, 0.3283], ["O", 0.4091, 0.6989, 0.5192], ["P", 0.2366, 0.6805, 0.0502], ["O", 0.9342, 0.8829, 0.1121], ["O", 0.6513, 0.9868, 0.2928], ["O", 0.1804, 0.4599, 0.565], ["O", 0.1237, 0.6738, 0.6552], ["O", 0.831, 0.0664, 0.145], ["O", 0.9445, 0.4474, 0.0862], ["O", 0.1379, 0.0624, 0.4206], ["Zr", 0.0652, 0.4505, 0.9699], ["P", 0.0996, 0.1752, 0.365], ["P", 0.1428, 0.8057, 0.6519], ["O", 0.3937, 0.689, 0.7439], ["O", 0.4492, 0.0902, 0.5958], ["O", 0.9475, 0.4056, 0.549], ["Zr", 0.3251, 0.8467, 0.8746], ["O", 0.476, 0.1418, 0.8035], ["P", 0.4606, 0.6508, 0.6341], ["Zr", 0.1669, 0.8808, 0.428], ["O", 0.8637, 0.2353, 0.0148], ["O", 0.6754, 0.1207, 0.9854], ["O", 0.96, 0.5293, 0.8341], ["O", 0.483, 0.8412, 0.1793], ["O", 0.8031, 0.6897, 0.8453], ["O", 0.6977, 0.5319, 0.2379], ["O", 0.0216, 0.692, 0.1952], ["Zr", 0.3881, 0.2814, 0.3645], ["P", 0.7626, 0.164, 0.0791], ["O", 0.1861, 0.3452, 0.0673], ["O", 0.4901, 0.8161, 0.9591], ["O", 0.7472, 0.486, 0.7892], ["P", 0.6538, 0.45, 0.8814], ["O", 0.7193, 0.2546, 0.1595], ["O", 0.2643, 0.1303, 0.706], ["O", 0.3945, 0.9516, 0.7528], ["O", 0.1139, 0.8981, 0.231], ["P", 0.5709, 0.0302, 0.5716], ["O", 0.584, 0.6732, 0.107], ["O", 0.7944, 0.2622, 0.4789], ["O", 0.6376, 0.323, 0.8645], ["O", 0.9306, 0.8474, 0.3224], ["O", 0.6519, 0.267, 0.6403], ["O", 0.6458, 0.0249, 0.6866], ["Zr", 0.6519, 0.1663, 0.8021], ["O", 0.8784, 0.5975, 0.6541], ["P", 0.6265, 0.6423, 0.2424], ["O", 0.1815, 0.4806, 0.8102], ["Zr", 0.7696, 0.8969, 0.2279], ["O", 0.2551, 0.84, 0.5877], ["O", 0.3311, 0.5083, 0.4147], ["O", 0.3406, 0.2072, 0.0066], ["O", 0.7089, 0.7389, 0.2807], ["O", 0.2135, 0.8064, 0.0226], ["Zr", 0.3385, 0.6877, 0.3485], ["P", 0.3829, 0.0802, 0.7213], ["Zr", 0.0501, 0.5227, 0.6685], ["P", 0.8395, 0.5921, 0.7811], ["O", 0.5885, 0.6332, 0.649], ["P", 0.3093, 0.4538, 0.5348], ["O", 0.3821, 0.3271, 0.186], ["O", 0.5189, 0.6291, 0.3126], ["O", 0.3173, 0.003, 0.9555], ["O", 0.5764, 0.3147, 0.4261], ["O", 0.3398, 0.8685, 0.3587], ["P", 0.5553, 0.8054, 0.0775], ["O", 0.5371, 0.512, 0.8557], ["Zr", 0.3535, 0.5293, 0.8372], ["O", 0.0063, 0.0921, 0.9534]]}, "run_times": ["r²SCAN and HSE06 on the channel in our DFT code, 2 runs (3 to 12 atoms): 22 to 28 s each on 16 vCPUs (AMD EPYC, Intel Xeon).", "melt, quench and vibrations of the glass with PET-MAD, 6 runs (99 atoms): 1,820 to 2,513 s each on 4 vCPUs (AMD EPYC).", "r²SCAN relaxation of the glass in our DFT code, 6 runs (99 atoms): 142 to 941 s each on 16 vCPUs (AMD EPYC, Intel Xeon).", "levels of the glass in our DFT code, once with HSE06 and twice with dielectric-dependent PBE0, 6 runs (99 atoms): 174 to 318 s each on 16 vCPUs (AMD EPYC).", "melt and quench of the film with PET-MAD, 16 runs (134 atoms): 1,453 to 2,413 s each on 4 vCPUs (AMD EPYC, Intel Xeon).", "relaxation of the sheet on the film with PET-MAD and D3, 16 runs (170 atoms): 520 to 1,025 s each on 4 vCPUs (AMD EPYC).", "r²SCAN+rVV10 relaxation of the stack in our DFT code, 16 runs (170 atoms): 60 to 242 s each on 16 vCPUs (AMD EPYC, Intel Xeon)."]}